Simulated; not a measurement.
{"formula": "NiTe2", "space_group": "P-3m1", "property": "relaxed structure and ground state", "method": {"name": "AM05", "program": "VASP 6.6.1", "in_general": "The crystal is relaxed with density functional theory in VASP, a plane-wave PAW code, using AM05, a GGA functional, with spin. DFT starts from a learned potential's guess (PET-MAD or PET-OMat) where that lies near the starting structure, and from the starting structure too where the guess goes far. A few collinear magnetic orders are tried wherever a moment survives, and the relaxation keeps the starting symmetry unless such an order lowers it. All this is at 0 K, for perfectly ordered crystals, without zero-point energy, spin–orbit coupling, a Hubbard U or long-range dispersion forces. VASP gives the energies, forces and stresses, and our own optimiser moves the atoms and the cell, with the stress corrected for the finite cutoff."}, "structure": {"cell": {"a": 3.831, "c": 5.148}, "sites": [["Ni", "1a", 0, 0, 0], ["Te", "2d", "1/3", "2/3", 0.2504]], "relaxed_in": "AM05", "starting_structure": "a measured one from the Crystallography Open Database", "before_relaxation": {"space_group": "P-3m1", "cell": {"a": 3.869, "c": 5.308}, "sites": [["Ni", "1a", 0, 0, 0], ["Te", "2d", "1/3", "2/3", 0.25]]}}, "values": {"volume_Å3_per_atom": 21.81, "density_g_per_cm3": 7.97, "formation_energy_eV_per_atom": -0.25, "band_gap_eV": 0.0, "magnetic_order": "none"}, "measured": ["Measured at an unlisted temperature: a = 3.869 Å and c = 5.308 Å (Tengner, Zeitschrift für anorganische und allgemeine Chemie 239, 126, 1938; COD 1539163). Cells that old were often given in kX units, and so may be 0.2% too short. The relaxed volume is 4.9% smaller. In the measured cell, the relaxed fractional coordinates put every atom within 0.01 Å of its measured place."], "notes_on_the_results": {"notes": ["Relaxed NiTe₂: space group P-3m1, 3 atoms in the primitive cell, 21.81 Å³ per atom, 7.97 g/cm³", "Neighbours: Ni has 6 Te at 2.56 Å [NiTe₆ octahedron, angles 83 to 97°]. Te has 3 Ni at 2.56 Å. The shortest Ni–Ni distance is 3.83 Å.", "The strongest bonds, judged by their lengths, form layers, and the shortest contact between those is Te–Te at 3.39 Å.", "Formation energy: −0.250 eV per atom, from ferromagnetic fcc Ni (space group Fm-3m) and trigonal Te (space group P3_121).", "Magnetism: no moments. No lower state came from starting with parallel spins.", "Band gap (AM05): none, so it is a metal. The density of states at the Fermi level, averaged over about 0.1 eV, is 0.54 per eV per atom."]}, "run_times": {"this_calculation": ["VASP, AM05 single point, 3 runs (3 atoms, light settings): from 13 s (100 k-points, spin-polarised) to 17 s (450 k-points, spin-polarised) on 16 vCPUs, summing to 44 s.", "The learned potential PET-OMat, finite-difference Hessian to precondition DFT's relaxation, 2 runs (3 atoms): 7 to 12 s each on 4 vCPUs (Intel Xeon).", "VASP, AM05 relaxation, 2 runs (3 atoms): 93 s (2,112 k-points, 3 steps) and 1.8 min (384 k-points, 4 steps) on 16 vCPUs.", "VASP, AM05 single point with band energies (3 atoms, 800 k-points, bands at 198 k-points): 51 s on 16 vCPUs (AMD EPYC).", "Together these used 81 vCPU-minutes."]}}